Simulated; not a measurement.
{"material": "amorphous SiO₂/largely crystalline HfO₂ with an oxide layer of 50% Al and 50% Hg", "family": "dipole layers between amorphous silica and largely crystalline hafnia", "design": {"dopant": "Hg", "codopant": "Al", "share": 50}, "added_cations_1e14_per_cm2": {"Al": 3.63, "Hg": 3.63}, "method": "Learned potentials made this structure. NEP89 quenched the two films, and PET-MAD relaxed them, and then, with every mass set to 25 u, melted the middle of the stack at 5000 K, held it at 3200 K for 4.5 ps, cooled it to 1400 K in 9 ps and then to 100 K, and relaxed it. r²SCAN at 500 eV (PAW, Γ point, dipole correction) then relaxed it for up to 12 steps, towards 0.12 eV/Å. Atoms tagged 0 stayed where the potentials put them, and those tagged 2 moved as one body. The undoped stacks' and crystalline oxides' values were calculated beforehand in the DFT code, with the same PAW files. A threshold shift is the vacuum step of a blank, which is the same stack with a layer of HfO₂, less this stack's.", "check_against_measurements": "This method missed its check: for six elements, differences between mean shifts were 0.32 V off, where 0.25 was allowed and predicting no change gives 0.44. That supports a large change's direction, and not its size. The other quantities are unchecked. Measured with Al alone, in other stacks: +40 mV for each 10¹⁴/cm² (Suarez-Segovia et al., IEEE Electron Device Letters), and +0.12 V for 0.56 nm of its oxide (Zheng et al., IEEE Transactions on Electron Devices, 2022). No measured shift was compared for Hg.", "limits": "There is no silicon channel, gate metal or fixed charge, and the layer was put at the interface by hand. The potentials have no explicit long-range electrostatics. PET-MAD's energies favour large dipoles more than r²SCAN's do, so it probably exaggerates differences between layers. The slab's free faces can set its gap. The melt's height is fixed by an assumed volume for each oxide, which the added thickness mostly repeats.", "note": "This is one small glass. Its step scatters from glass to glass by 0.6 to 1.2 V, depending on the layer, so only the mean of many is a prediction. A state's shares are as the DFT code divides it among the atoms, and another division would give other shares.", "zero_of_the_shifts": "The blank only adds HfO₂ to HfO₂, which should shift nothing, yet its vacuum step lies 0.26 ± 0.05 V from that of the stack with no layer, for an unknown cause. So the zero of these shifts is unsure by about that much, and those from the blank were mostly more negative than the measured ones.", "threshold_shift_of_all_cells_V": {"mean": -0.323, "standard_error": 0.075, "cells": 103, "mean_from_the_stack_with_no_layer": -0.052}, "r2SCAN": {"vacuum_step_hafnia_less_silica_eV": -1.069, "slab_gap_eV": 1.903, "highest_filled_state_shares": {"O": 0.88, "Si": 0.0, "Hf": 0.03, "Hg": 0.07, "Al": 0.02}, "lowest_empty_state_shares": {"O": 0.45, "Si": 0.01, "Hf": 0.03, "Hg": 0.5, "Al": 0.01}, "threshold_shift_V": -0.319, "largest_force_left_eV_per_angstrom": 0.072, "dopants": {"Al": {"effective_coordination_number": 4.19, "oxygen_bond_angstrom": 1.799, "share_of_its_oxygens_on_Si": 0.18, "share_of_its_oxygens_on_Hf": 0.76}, "Hg": {"effective_coordination_number": 2.2, "oxygen_bond_angstrom": 2.061, "share_of_its_oxygens_on_Si": 0.38, "share_of_its_oxygens_on_Hf": 0.62}}, "Si_O_Si_bridges": 44, "oxygens_on_one_Si": 8, "O_O_bonds": 0}, "structure_from_the_learned_potentials": {"cell_angstrom": [10.5, 10.5, 29.0], "elements": "O O O Si O O Si Si O O O O O O Si O O Si Si O O O Si O O Si Si Si Si O O O Si Si O O O O O O O O O Si O Si O O O O O O Si Si Si O Si O Si O Si O O Si O Si Si O O O O O O O Hf O O O Hf O O O Hf O O O O Hf Hf Hf O Hf Hf Hf O Hf Hf O Hf O Hf Hf O O O Hf Hf O O O O O Hf O O O Hf O O O Hf Hf O Hf O Hf Hf O O O O O O O O O Hf O O O O O O O Hg O Hg O O Al Hg O O Al O O O Al Hg O Al O", "tags": "001010111011001110000110000011110101011110001100110011000111111100001100212122211211121222112121112111212212211112122212222121111112221122221212111111111111111111", "positions_angstrom": [[1.993, 1.491, 9.046], [4.124, 2.274, 7.649], [1.213, 0.728, 16.492], [9.264, 4.665, 6.124], [0.446, 0.055, 11.308], [5.684, 2.677, 5.617], [6.161, 10.162, 8.982], [3.161, 3.268, 11.418], [6.04, 0.979, 10.011], [8.797, 4.752, 7.679], [8.799, 9.185, 10.478], [1.182, 5.955, 10.08], [2.145, 7.383, 8.109], [10.11, 0.345, 8.801], [6.949, 5.301, 11.136], [9.734, 2.167, 12.067], [3.477, 3.555, 9.866], [0.971, 0.713, 8.038], [4.201, 2.12, 6.043], [4.209, 0.537, 5.681], [8.827, 8.846, 6.134], [5.593, 8.268, 16.035], [10.241, 9.78, 10.099], [0.707, 1.694, 6.756], [6.186, 9.282, 6.114], [2.077, 8.446, 6.876], [9.853, 7.606, 6.444], [4.667, 9.713, 6.502], [5.617, 1.337, 11.573], [7.122, 8.968, 12.37], [7.978, 4.301, 11.926], [6.807, 4.675, 9.588], [0.854, 7.152, 9.074], [9.289, 3.54, 11.338], [7.365, 2.613, 7.748], [5.618, 5.418, 12.025], [4.688, 10.034, 8.09], [4.94, 8.228, 13.507], [2.641, 4.696, 12.03], [0.724, 8.515, 9.948], [4.904, 10.475, 12.101], [10.065, 7.369, 8.07], [2.804, 2.816, 5.47], [7.881, 3.848, 8.666], [4.584, 2.573, 11.889], [7.257, 1.246, 14.154], [1.689, 9.894, 7.481], [1.978, 3.761, 7.747], [0.013, 4.498, 11.731], [7.65, 6.782, 10.934], [3.549, 8.567, 6.201], [7.71, 10.076, 8.137], [5.764, 9.505, 13.052], [1.241, 5.526, 11.669], [2.926, 2.761, 8.616], [8.186, 3.61, 5.451], [1.425, 3.113, 6.362], [6.264, 8.816, 9.891], [0.684, 1.375, 12.176], [8.496, 0.424, 14.838], [7.473, 8.387, 10.894], [7.125, 2.592, 15.018], [6.929, 1.554, 12.56], [4.289, 8.235, 14.991], [9.304, 6.249, 5.708], [7.235, 2.443, 6.126], [7.643, 9.903, 6.527], [7.726, 0.898, 5.835], [8.971, 3.27, 9.768], [1.94, 2.244, 11.616], [0.268, 4.088, 5.791], [0.856, 7.983, 5.893], [8.222, 4.675, 23.496], [9.294, 8.291, 19.907], [1.678, 2.923, 23.12], [6.676, 4.574, 19.701], [8.219, 1.176, 23.492], [0.206, 9.924, 21.735], [9.592, 8.173, 22.021], [1.569, 1.296, 19.65], [1.052, 6.732, 12.71], [0.204, 2.925, 21.733], [5.274, 8.143, 18.134], [8.876, 9.45, 17.581], [9.326, 4.571, 19.831], [2.929, 9.93, 21.537], [4.061, 8.224, 19.85], [1.678, 9.924, 23.122], [1.678, 6.422, 23.116], [6.929, 6.423, 23.124], [4.064, 1.054, 19.929], [2.43, 3.092, 19.427], [4.344, 8.175, 22.018], [2.437, 9.898, 19.55], [2.972, 8.176, 23.488], [7.909, 9.897, 19.396], [7.944, 6.267, 19.3], [6.812, 8.154, 19.492], [6.925, 2.923, 23.121], [8.729, 1.952, 17.598], [7.904, 2.905, 19.368], [10.299, 4.747, 17.749], [0.529, 1.174, 23.548], [6.719, 1.167, 19.65], [2.972, 4.673, 23.487], [9.592, 1.174, 22.021], [0.073, 1.175, 18.103], [5.781, 8.177, 23.549], [5.454, 2.922, 21.73], [6.195, 10.418, 14.395], [9.289, 1.139, 19.882], [1.452, 4.943, 19.273], [5.173, 1.156, 18.326], [2.931, 6.425, 21.532], [3.423, 6.882, 15.081], [5.457, 6.425, 21.734], [4.34, 1.173, 22.021], [0.531, 4.676, 23.546], [9.644, 6.663, 18.037], [8.18, 9.924, 21.537], [6.927, 9.924, 23.121], [9.59, 4.674, 22.021], [8.222, 8.174, 23.494], [5.321, 4.573, 18.109], [0.531, 8.171, 23.547], [2.705, 6.449, 19.534], [7.687, 9.376, 15.921], [8.558, 7.946, 15.025], [1.36, 8.228, 16.767], [8.198, 4.486, 17.668], [9.641, 3.789, 15.878], [8.179, 6.424, 21.538], [0.207, 6.423, 21.727], [5.78, 4.674, 23.545], [6.318, 10.003, 17.75], [0.908, 3.01, 17.956], [4.343, 4.673, 22.016], [5.778, 1.173, 23.547], [2.925, 2.919, 21.534], [2.971, 1.175, 23.496], [4.031, 4.691, 19.782], [8.176, 2.927, 21.537], [1.452, 7.921, 19.525], [5.458, 9.925, 21.728], [10.04, 7.318, 13.865], [6.274, 6.366, 17.939], [2.765, 3.804, 16.022], [4.871, 4.453, 15.924], [3.344, 9.511, 15.19], [10.439, 8.25, 18.425], [0.174, 2.377, 14.887], [3.542, 9.991, 17.825], [1.298, 5.412, 16.442], [2.207, 9.808, 16.459], [1.005, 1.006, 13.698], [0.667, 9.856, 18.593], [3.628, 6.64, 17.732], [2.338, 6.815, 16.419], [5.291, 4.989, 13.983], [3.805, 2.833, 17.957], [8.022, 3.139, 16.459], [6.334, 2.815, 17.743]]}, "structure_after_r2SCAN": {"cell_angstrom": [10.5, 10.5, 29.0], "elements": "O O O Si O O Si Si O O O O O O Si O O Si Si O O O Si O O Si Si Si Si O O O Si Si O O O O O O O O O Si O Si O O O O O O Si Si Si O Si O Si O Si O O Si O Si Si O O O O O O O Hf O O O Hf O O O Hf O O O O Hf Hf Hf O Hf Hf Hf O Hf Hf O Hf O Hf Hf O O O Hf Hf O O O O O Hf O O O Hf O O O Hf Hf O Hf O Hf Hf O O O O O O O O O Hf O O O O O O O Hg O Hg O O Al Hg O O Al O O O Al Hg O Al O", "tags": "001010111011001110000110000011110101011110001100110011000111111100001100212122211211121222112121112111212212211112122212222121111112221122221212111111111111111111", "positions_angstrom": [[1.993, 1.491, 9.046], [4.124, 2.274, 7.649], [0.652, 0.266, 16.293], [9.264, 4.665, 6.124], [0.419, 0.028, 11.307], [5.684, 2.677, 5.617], [6.158, 10.121, 8.951], [3.107, 3.248, 11.403], [5.986, 0.921, 9.968], [8.797, 4.752, 7.679], [8.739, 9.186, 10.572], [1.173, 5.957, 10.088], [2.145, 7.383, 8.109], [10.11, 0.345, 8.801], [6.922, 5.25, 11.125], [9.681, 2.118, 12.047], [3.463, 3.563, 9.867], [0.971, 0.713, 8.038], [4.201, 2.12, 6.043], [4.209, 0.537, 5.681], [8.827, 8.846, 6.134], [5.156, 7.883, 15.789], [10.183, 9.766, 10.107], [0.707, 1.694, 6.756], [6.186, 9.282, 6.114], [2.077, 8.446, 6.876], [9.853, 7.606, 6.444], [4.667, 9.713, 6.502], [5.458, 1.196, 11.499], [6.817, 8.808, 12.31], [7.933, 4.237, 11.924], [6.791, 4.654, 9.575], [0.854, 7.152, 9.074], [9.25, 3.498, 11.328], [7.365, 2.613, 7.748], [5.578, 5.346, 11.992], [4.688, 10.034, 8.09], [4.501, 8.023, 13.252], [2.585, 4.668, 12.041], [0.666, 8.502, 9.95], [4.641, 10.342, 11.904], [10.065, 7.369, 8.07], [2.804, 2.816, 5.47], [7.881, 3.848, 8.666], [4.495, 2.478, 11.869], [6.903, 0.903, 14.087], [1.689, 9.894, 7.481], [1.978, 3.761, 7.747], [-0.026, 4.454, 11.698], [7.641, 6.726, 10.93], [3.549, 8.567, 6.201], [7.71, 10.076, 8.137], [5.382, 9.292, 12.878], [1.184, 5.5, 11.668], [2.926, 2.761, 8.616], [8.186, 3.61, 5.451], [1.425, 3.113, 6.362], [6.264, 8.735, 9.79], [0.649, 1.36, 12.145], [8.096, 0.036, 14.769], [7.404, 8.326, 10.874], [6.697, 2.241, 14.926], [6.755, 1.274, 12.498], [3.85, 7.906, 14.742], [9.304, 6.249, 5.708], [7.235, 2.443, 6.126], [7.643, 9.903, 6.527], [7.726, 0.898, 5.835], [8.959, 3.25, 9.755], [1.869, 2.245, 11.557], [0.268, 4.088, 5.791], [0.856, 7.983, 5.893], [7.731, 4.208, 23.293], [8.793, 7.812, 19.702], [1.187, 2.456, 22.917], [6.212, 4.147, 19.546], [7.729, 0.709, 23.289], [-0.284, 9.457, 21.532], [9.102, 7.706, 21.818], [1.11, 0.858, 19.436], [0.902, 6.677, 12.722], [-0.286, 2.458, 21.53], [4.79, 7.722, 17.929], [8.397, 8.995, 17.4], [8.869, 4.11, 19.628], [2.438, 9.464, 21.334], [3.581, 7.775, 19.645], [1.188, 9.457, 22.92], [1.188, 5.955, 22.913], [6.438, 5.956, 22.921], [3.583, 0.611, 19.709], [1.987, 2.642, 19.19], [3.854, 7.708, 21.816], [1.957, 9.439, 19.348], [2.482, 7.709, 23.286], [7.422, 9.452, 19.215], [7.483, 5.844, 19.099], [6.307, 7.735, 19.302], [6.435, 2.456, 22.918], [8.308, 1.613, 17.448], [7.437, 2.459, 19.209], [9.849, 4.326, 17.581], [0.039, 0.708, 23.346], [6.234, 0.719, 19.468], [2.482, 4.206, 23.284], [9.102, 0.707, 21.818], [-0.383, 0.75, 17.926], [5.291, 7.71, 23.346], [4.964, 2.456, 21.528], [5.757, 10.152, 14.27], [8.801, 0.666, 19.688], [0.996, 4.5, 19.076], [4.716, 0.729, 18.126], [2.44, 5.958, 21.33], [3.009, 6.535, 14.852], [4.966, 5.958, 21.531], [3.849, 0.706, 21.818], [0.041, 4.209, 23.343], [9.2, 6.235, 17.827], [7.69, 9.457, 21.335], [6.437, 9.457, 22.918], [9.1, 4.207, 21.818], [7.732, 7.707, 23.291], [4.914, 4.143, 17.952], [0.041, 7.704, 23.344], [2.245, 6.002, 19.322], [7.234, 8.956, 15.741], [8.132, 7.553, 14.823], [0.871, 7.838, 16.504], [7.689, 4.147, 17.514], [9.163, 3.465, 15.743], [7.688, 5.957, 21.335], [-0.284, 5.956, 21.524], [5.29, 4.207, 23.343], [5.844, 9.58, 17.546], [0.47, 2.582, 17.744], [3.853, 4.206, 21.814], [5.288, 0.706, 23.344], [2.435, 2.452, 21.331], [2.481, 0.708, 23.294], [3.564, 4.241, 19.568], [7.686, 2.46, 21.334], [0.97, 7.445, 19.282], [4.968, 9.458, 21.525], [9.75, 7.078, 13.778], [5.795, 5.957, 17.76], [2.492, 3.626, 15.764], [4.594, 4.104, 15.745], [2.887, 9.159, 14.984], [9.954, 7.823, 18.228], [-0.111, 2.181, 14.832], [3.044, 9.54, 17.613], [0.895, 5.007, 16.235], [1.722, 9.414, 16.24], [1.029, 1.036, 13.669], [0.17, 9.418, 18.449], [3.146, 6.264, 17.504], [1.888, 6.458, 16.183], [5.183, 4.77, 13.899], [3.36, 2.413, 17.7], [7.567, 2.796, 16.339], [5.903, 2.381, 17.589]]}, "run_times": ["melt and quench of 2 cells with the learned potential PET-MAD, 64 runs (162 atoms): 2,296 to 6,358 s each on 4 vCPUs (AMD EPYC, Intel Xeon).", "r²SCAN relaxation, 126 runs (162 atoms): 115 to 1,462 s each on 16 vCPUs (AMD EPYC, Intel Xeon).", "HSE06 single point, 4 runs (162 atoms): 617 to 666 s each on 16 vCPUs (AMD EPYC)."]}